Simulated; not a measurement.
{"formula": "Li2GeO3", "space_group": "Cmc2_1", "property": "the elastic constants, and the bulk, shear and Young's moduli", "method": {"name": "small strains, starting from the crystal as relaxed in r²SCAN+rVV10", "program": "our DFT code", "run_in": "r²SCAN+rVV10", "as_run": ["Our DFT code strained the relaxed crystal, in r²SCAN+rVV10."], "in_general": "The cell is strained slightly along each independent direction, its atoms are relaxed, and the elastic constants are read from the stresses, in the ground state's own method and magnetic order. The moduli are Hill's means for a dense polycrystal at 0 K. They say how a perfect crystal gives at first, and nothing of when it yields or breaks. Our DFT code, VASP or ABINIT gives the forces and stresses, and our own scripts fit the constants to them. Outside our DFT code they also relax the atoms, and they correct VASP's stress for its cutoff."}, "notes": ["Our DFT code strained the relaxed crystal, in r²SCAN+rVV10."], "structure": {"cell": {"a": 9.548, "b": 5.423, "c": 4.832}, "sites": [["Li", "8b", 0.1753, 0.1588, 0], ["Ge", "4a", 0, 0.3202, 0.4925], ["O", "4a", 0, 0.3641, 0.8649], ["O", "8b", 0.1537, 0.1806, 0.3976]], "relaxed_in": "r²SCAN+rVV10", "starting_structure": "a measured one from the Crystallography Open Database"}, "values": {"bulk_modulus_in_GPa": 79, "shear_modulus_in_GPa": 45, "Young's_modulus_in_GPa": 113}, "notes_on_the_results": {"notes": ["Elastic constants in GPa (atoms relaxed under strains of about 1%, x along a and y in the plane of a and b): C₁₁ = 137, C₁₂ = 50.6, C₁₃ = 52.4, C₂₂ = 127, C₂₃ = 48.9, C₃₃ = 143, C₄₄ = 56.0, C₅₅ = 47.0, C₆₆ = 37.8.", "A polycrystal, by Hill's mean: bulk modulus 78.9 GPa, shear modulus 44.7 GPa, Young's modulus 113 GPa, Poisson's ratio 0.26."]}, "run_times": {"this_calculation": ["Our DFT code, r²SCAN+rVV10 relaxation in a fixed cell for the elastic constants, 7 runs (12 atoms, 144 k-points): from 21 s (1 step) to 1.8 min (7 steps) on 16 vCPUs (Intel Xeon), summing to 7.4 min."]}}